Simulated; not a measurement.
{"formula": "CaAgAl6", "space_group": "P4/mmm", "property": "relaxed structure and formation energy", "method": {"name": "r²SCAN", "program": "dft", "known_error": "On alloys and other crystals with few anions or none in our tests, it missed measured formation enthalpies by 0.05 eV per atom and volumes by 1.5% on average. Its competing phases and elements may have used any of our builds. Put on one zero, their energies agreed within 0.13 meV per atom in nine of ten, but about one magnetic run in fifty ended in another state."}, "notes": ["A learned potential took the relaxation's first steps, and DFT finished it. No distortion of lower symmetry was looked for, except any that an order of spins or orbitals brings, so the crystal may be unstable against one.", "The hull is built from a list of measured and predicted phases of these elements, in the same method. Most of those were relaxed by a learned potential and then loosely by DFT, which in a few left the potential's cell as it was.", "In our tests the cohesive energies of 22 transition metals missed by 0.4 eV per atom on average, and a compound carries its elements' errors in proportion.", "The states at the Fermi level are averaged over about 0.1 eV.", "A label such as Al1 counts that element's sites, in the structure's order.", "The formation energy is relative to fcc Ca, fcc Ag and fcc Al.", "Our list of phases has no other structure of this formula, so none was compared."], "structure": {"cell": {"a": 4.266, "c": 8.74}, "sites": [["Ca", "1a", 0, 0, 0], ["Ag", "1b", 0, 0, 0.5], ["Al", "2h", 0.5, 0.5, 0.1464], ["Al", "4i", 0, 0.5, 0.3251]], "relaxed_in": "r²SCAN", "before_relaxation": {"source": "a calculated one from the Alexandria database", "space_group": "P4/mmm", "cell": {"a": 4.302, "c": 8.747}, "sites": [["Ca", "1a", 0, 0, 0], ["Ag", "1b", 0, 0, 0.5], ["Al", "2h", 0.5, 0.5, 0.1458], ["Al", "4i", 0, 0.5, 0.324]]}}, "values": {"formation_energy_eV_per_atom": -0.151, "energy_above_hull_meV_per_atom": 40, "cohesive_energy_eV_per_atom": 3.46, "band_gap_eV": 0.0, "states_at_fermi_level_per_eV_per_atom": 0.17, "unenhanced_sommerfeld_coefficient_mJ_per_K2_per_mol_of_atoms": 0.4, "density_g_per_cm3": 3.24, "volume_Å3_per_atom": 19.88, "magnetic_order": "none", "dimensions_of_bonding": 3, "is_polar": false, "nearest_neighbours_Å": {"Al–Al": 2.56, "Ag–Al": 2.62, "Ca–Al": 3.28}, "neighbours": {"Ca": "16 Al (8 at 3.28 and 8 at 3.55 Å)", "Ag": "8 Al at 2.62 Å [cube]", "Al1": "5 Al (1 at 2.56 and 4 at 2.64 Å) and 4 Ca at 3.28 Å", "Al2": "2 Ag at 2.62 Å, 7 Al (2 at 2.64, 4 at 3.02 and 1 at 3.06 Å) and 2 Ca at 3.55 Å"}, "lowest_mixture_of_other_formulas": [{"formula": "Ca2AgAl7", "space_group": "P4mm", "share_of_atoms": 0.417, "formation_energy_eV_per_atom": -0.278, "structure_is_by_analogy": true}, {"formula": "Al", "share_of_atoms": 0.333}, {"formula": "CaAg2Al3", "space_group": "P6/mmm", "share_of_atoms": 0.25, "formation_energy_eV_per_atom": -0.302, "structure_is_from": "Alexandria"}], "energy_above_that_mixture_meV_per_atom": 40}, "notes_on_the_results": {"notes": ["No moments survive from a start with parallel spins."]}, "run_times": {"relaxation_and_ground_state": ["The learned potential PET-MAD, first guess at the structure, which DFT may not use (8 atoms): 11 s on 4 vCPUs (AMD EPYC).", "r²SCAN single point, 4 runs (8 atoms): from 5 s (192 k-points, light settings) to 9 s (192 k-points, spin-polarised, light settings) on 4 vCPUs (AMD EPYC), summing to 32 s.", "r²SCAN relaxation (8 atoms, 216 k-points, 8 steps): 13 s on 4 vCPUs (AMD EPYC).", "r²SCAN relaxation (8 atoms, 512 k-points, 5 steps): 8 s on 16 vCPUs (AMD EPYC).", "r²SCAN single point with band energies (8 atoms, 294 k-points, bands at 144 k-points): 14 s on 4 vCPUs (AMD EPYC).", "Together these used 6.8 vCPU-minutes."]}}